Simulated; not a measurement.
{"formula": "C2H7AgN6O", "space_group": "P2_1/c", "property": "spin–orbit splittings at the band edges", "method": {"name": "r²SCAN with spin–orbit coupling", "program": "dft", "known_error": "In our tests on 11 semiconductors with no atom heavier than tellurium, r²SCAN's split-off energies were typically 5% under the measured ones (in Carrier and Wei, arXiv:cond-mat/0403409), while its gaps are usually too narrow, and its spin splittings have had only one test against measurement (Sakano et al., arXiv:1205.3005)."}, "notes": ["The bands, and so the gap, were made self-consistent with spin–orbit coupling, with no atom moved.", "The crystal has an inversion, which with time reversal keeps every level twofold, so no band's spins are split.", "The remaining notes are on the crystal's structure and ground state.", "r²SCAN+rVV10 puts Cu's and Ag's filled d levels too high, so such a compound's gap is typically 0.6 to 1.1 eV too narrow, and can close."], "values": {"r²SCAN_gap_without_the_coupling_eV": 3.32, "r²SCAN_gap_with_the_coupling_eV": 3.3, "valence_top_at": "Γ", "conduction_bottom_at": "Γ", "valence_spin_splitting_meV": 0, "valence_spin_splitting_coefficient_α_eV_Å": 0, "conduction_spin_splitting_meV": 0, "conduction_spin_splitting_coefficient_α_eV_Å": 0}, "structure": {"cell": {"a": 6.242, "b": 15.451, "c": 6.458, "beta": 104.98}, "sites": [["Ag", "4e", 0.0548, 0.2423, 0.1246], ["C", "4e", 0.4002, 0.0915, 0.8222], ["C", "4e", 0.4327, 0.7368, 0.6157], ["O", "4e", 0.0951, 0.0095, 0.3067], ["N", "4e", 0.2038, 0.6168, 0.505], ["N", "4e", 0.2618, 0.7087, 0.0422], ["N", "4e", 0.3463, 0.6283, 0.0768], ["N", "4e", 0.3812, 0.217, 0.3065], ["N", "4e", 0.4132, 0.65, 0.6118], ["N", "4e", 0.4443, 0.1329, 0.334], ["H", "4e", 0.1515, 0.5296, 0.9267], ["H", "4e", 0.1565, 0.5722, 0.6026], ["H", "4e", 0.2159, 0.0509, 0.3159], ["H", "4e", 0.2113, 0.5866, 0.3666], ["H", "4e", 0.2699, 0.1214, 0.6964], ["H", "4e", 0.3309, 0.074, 0.956], ["H", "4e", 0.4563, 0.0333, 0.7561]], "relaxed_in": "r²SCAN+rVV10", "starting_structure": "a measured one from the Crystallography Open Database"}, "ground_state": {"method": "r²SCAN+rVV10", "program": "dft", "energy_above_hull_meV_per_atom": 274, "magnetic_order": "none"}, "notes_on_the_results": {"notes": ["Without the coupling, neither edge is a threefold level that lies clear of the other bands, so no split-off energy is given.", "The remaining notes are on the crystal's structure and ground state.", "Its volume ends 7% smaller than in the measured structure from which it began. The calculation leaves out thermal and zero-point expansion."]}, "run_times": {"this_property": ["r²SCAN single point, 2 runs (68 atoms): 9 s (18 k-points) and 23 s (64 k-points) on 16 vCPUs (AMD EPYC).", "r²SCAN single point with band energies, 2 runs (68 atoms, 18 k-points): 7 s (bands at 5 k-points) and 23 s (bands at 54 k-points) on 16 vCPUs (AMD EPYC).", "r²SCAN+SOC single point with band energies (68 atoms, 18 k-points, with a search for the band edges over many further k-points): 38 s on 16 vCPUs (AMD EPYC).", "Together these used 27 vCPU-minutes."]}}